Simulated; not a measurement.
{"formula": "Zr4Fe", "space_group": "I4/m", "property": "magnetic ground state among collinear orders", "method": {"name": "r²SCAN", "program": "dft", "known_error": "On metals of V to Ni other than oxides and halides in our tests, it told rightly whether a magnet has a net moment or is an antiferromagnet in 82 of 96, made strong magnets' net moments 14% too large on average, and gave moments to 13 of 22 that have no magnetic order. Its competing phases and elements may have used any of our builds. Put on one zero, their energies agreed within 0.13 meV per atom in nine of ten, but about one magnetic run in fifty ended in another state."}, "notes": ["The moments are spins alone, and a site's is that within a sphere whose radius is about 0.4 of its atom's shortest bond.", "r²SCAN puts the magnetic metals Cr, Fe and Co too low in energy beside many of their compounds, so one that has been made can seem unstable, most of all where that element is among its competing phases.", "Plain r²SCAN's moments in the antiferromagnetic metals that we tested were about right where the measured ones are large, but 1 to 2 μB too high where those are about 2 μB or less. Plain r²SCAN also gives moments, small or large, to many metals that have no magnetic order."], "caution": "Some of these results are doubtful; see the notes after them.", "structure": {"cell": {"a": 7.883, "c": 3.303}, "sites": [["Zr", "8h", 0.2292, 0.4178, 0], ["Fe", "2a", 0, 0, 0]], "relaxed_in": "r²SCAN", "starting_structure": "a calculated one from the Alexandria database"}, "values": {"magnetic_order": "antiferromagnetic", "kind_of_order_is_decided_in_this_method": true, "net_moment_μB_per_formula_unit": 0.0, "site_moments_μB": {"Zr": [0.14, -0.14], "Fe": [1.65, -1.65]}, "list_of_orders": [{"order": "the ground state's order (spins opposed in none of the Fe–Fe pairs at 3.30 Å and all at 5.81 Å)", "energy_meV_per_magnetic_atom": -31}, {"order": "spins opposed in none of the Fe–Fe pairs at 3.30 Å and half at 5.81 Å", "energy_meV_per_magnetic_atom": -12.6}, {"order": "parallel spins on Fe", "energy_meV_per_magnetic_atom": 0}, {"order": "spins opposed in half of the Fe–Fe pairs at 3.30 Å and 3/4 at 5.81 Å", "energy_meV_per_magnetic_atom": 24}, {"order": "spins opposed in all of the Fe–Fe pairs at 3.30 Å and half at 5.81 Å", "energy_meV_per_magnetic_atom": 50}]}, "ground_state": {"method": "r²SCAN", "program": "dft", "energy_above_hull_meV_per_atom": 85}, "notes_on_the_results": {"notes": ["By their coarse meshes of k-points, the list's energies can be several meV off.", "Spins are parallel out to 3.30 Å, and opposed in all of the Fe–Fe pairs at 5.81 Å and in none at 6.61 Å. The spins form alternating (100) layers, 3.9 Å apart.", "This is the lowest state found from 11 collinear starts. The list's distances and energies, per Fe, are from rougher runs with fewer k-points, on the structure relaxed from parallel spins. With the full k-points, and relaxed only where that promised a gain, this state lies 32 meV per Fe below parallel spins. Relaxing this order promised next to no gain, so its structure is the one to which the parallel start relaxed. The list leaves out further states, from +40 up."]}}